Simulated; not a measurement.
{"formula": "Ti2VS4", "space_group": "C2/m", "property": "orbital make-up of the electronic states", "method": {"name": "r²SCAN, with Löwdin's projections of the states", "program": "our DFT code", "known_error": "In our tests on 61 crystals, our DFT code and VASP agreed within 0.05 eV on a centre and 1 point on a share nine times in ten, but another choice of orbitals often changes a share by 10 to 60% of itself, and typically moves a centre by 0.1 eV, or by 0.3 for an early metal's d and 0.7 for a metal's p."}, "notes": ["Our DFT code projects the states on free atoms' orbitals, made orthogonal by Löwdin's method, and our own script averages over energy, so counts and shares are approximate.", "A shell's centre is the mean energy of the middle 80% of its filled states, over all its element's atoms, and its marks are the means around their 10% and 90% points. Its count includes its share of the bonds, so a formally empty shell has one too.", "Energies are from the Fermi level, and states are counted down to −17 eV. A shell may have gaps between its marks, so its centre is a mean and needn't be a level. Weight in a distant band can pull a mark far out, and the centre too.", "Densities of states are of both spins, and are converged to about 5%, except beside narrow peaks and in dips. Those at the Fermi level are averaged over about 0.1 eV, so beside a steep edge they take in its tail.", "The rest of the states lies in shells that aren't named, such as most elements' outer s, or in no orbital, as between the atoms. Most metals' empty p shells aren't projected on, so their neighbours' counts and shares take in part of that weight.", "The remaining notes are on the crystal's structure and ground state.", "Without a U, r²SCAN can turn an insulating sulfide or selenide with moments into a metal, as r²SCAN did GaV₄S₈ in our tests, though most such metals had no gap in HSE06 either.", "r²SCAN can give a metal moments that are too large, or that the real one lacks, and can choose the wrong order."], "caution": "The crystal's structure or ground state is in some doubt; see the notes after the results.", "structure": {"cell": {"a": 13.042, "b": 3.395, "c": 6.038, "beta": 116.67}, "sites": [["Ti", "4i", 0.2561, 0, 0.2833], ["V", "2a", 0, 0, 0], ["S", "4i", 0.1181, 0, 0.4473], ["S", "4i", 0.3679, 0, 0.0289]], "relaxed_in": "r²SCAN", "starting_structure": "a calculated one from the Materials Project"}, "values": {"filled_shells": {"Ti 3d": {"electrons_per_atom": 2.8, "centre_eV": -3.0, "lower_mark_eV": null, "upper_mark_eV": -0.3}, "V 3d": {"electrons_per_atom": 3.8, "centre_eV": -2.07, "lower_mark_eV": -5.7, "upper_mark_eV": -0.7}, "S 3p": {"electrons_per_atom": 4.7, "centre_eV": -4.34, "lower_mark_eV": -6.1, "upper_mark_eV": -2.7}}, "states_at_the_fermi_level_per_eV_per_atom": 0.31, "mean_states_per_eV_per_atom_in_ranges_from_the_fermi_level": {"−1.5 to 0 eV": 0.48, "−0.3 to 0 eV": 0.41, "0 to 0.3 eV": 0.34, "0 to 1.5 eV": 0.71}, "shares_at_the_fermi_level_percent": {"Ti 3d": 73, "S 3p": 12, "V 3d": 11, "the rest": 4}, "states_at_the_fermi_level_per_eV_per_atom_of_its_element": {"Ti 3d": 0.8, "V 3d": 0.25, "S 3p": 0.063}}, "ground_state": {"method": "r²SCAN", "program": "our DFT code", "energy_above_hull_meV_per_atom": 0, "magnetic_order": "antiferromagnetic"}, "notes_on_the_results": {"notes": ["Part of Ti 3d lies far down, among the s bands, which pull its lower mark down to −8.0 eV, so that isn't given as a value.", "Within 1.5 eV of the Fermi level the density of states, per eV and atom and averaged over about 0.1 eV, is highest (1.09) at the upper end of that range. Within 1.5 eV of the Fermi level it is lowest (0.019) at the lower end of that range.", "The remaining notes are on the crystal's structure and ground state.", "In its magnetic order, a distortion shifts atoms by up to 0.05 Å, which is averaged out in the structure that is given."]}, "run_times": {"this_property": ["Our DFT code, r²SCAN single point with density of states (28 atoms, 144 k-points, 700-point k-mesh for the density of states, spin-polarised): 9.2 min on 16 vCPUs (AMD EPYC)."]}}